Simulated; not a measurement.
{"reaction": "RuCpI(CO)2 → RuCpI(CO) + CO", "what": "Loss of CO from dicarbonyl(cyclopentadienyl)iodoruthenium as a neutral molecule, in the gas", "ligands": {"Cp": "cyclopentadienyl", "CO": "carbonyl"}, "about": "Each species is calculated as one uncharged molecule in vacuum, in its lowest form found, whatever its form in a real solid, liquid or vapour. Molecules are chosen to fill series, and some have never been made.", "series": ["Loss of CO from RuCp(CO)2Z as a neutral molecule, in the gas"], "method": {"program": "The DFT code, in Gaussian basis sets, with all electrons and scalar relativity (X2C).", "structures": "Shapes, conformers and spins were searched with the learned potential OrbMol-v2. The lowest few of each spin were then relaxed in PBE0-D3(BJ), which also gave the harmonic vibrations. That used x2c-TZVPPall on C and H, and the energies' basis on other atoms.", "energies": "Single points on those structures, each with a search for lower electronic states, in x2c-TZVPPall (quadruple zeta from K on) with added diffuse functions, and with no counterpoise correction. Open shells are unrestricted, and so is a singlet where that lowers it. Each species has the spin that is lowest in ωB97M-V, which is the main method. ωB97M(2) is a double hybrid. Its second-order term can fail badly for a partly filled d shell, above all in the first row.", "CCSD(T)": "On restricted Hartree–Fock orbitals, in x2c-TZVPPall, plus MP2's change on going to x2c-QZVPPall with added diffuse functions. Hf to Hg instead have cc-pwCVTZ-PP and cc-pwCVQZ-PP, with core potentials. The valence is correlated, with any shells just under it, and the rest is frozen. It isn't extrapolated to a complete basis.", "thermal_terms": "An ideal gas at 1 bar, of rigid rotors with PBE0-D3(BJ)'s unscaled harmonic vibrations. The entropy of modes under about 100 cm⁻¹ is damped by Grimme's formula. Only one conformer counts, so entropies and free energies of floppy molecules are rough. All the methods share these terms, and the spin–orbit shift.", "charges_and_bond_orders": "Intrinsic charges and spin populations come from the DFT code's own form of intrinsic atomic orbitals, and bond orders are Wiberg–Mayer indices in similar orbitals.", "spin_orbit_coupling": "Its shift is that of self-consistent two-component PBE0, in a triple-zeta basis with spin–orbit core potentials on heavy atoms. A light degenerate radical has its first-order lowering instead, and a free F, Cl or Br atom has its hydride's shift plus that lowering (an atom's from the DFT code's built-in PBE atom)."}, "check_against_measurements": "On 25 measured binding enthalpies of neutral ligands (mostly CO on transition metals, and amines and ethers on group 13), ωB97M-V is off by a mean of 13 kJ/mol (12%), and misses the marks that were set beforehand. Its changes between like molecules are 52% off, and 23 of the 27 clear ones have the right sign. The other methods' mean errors are PBE0-D3(BJ) 14% (a miss), r²SCAN-D4 17% (a miss), ωB97M(2) 27% (a miss), CCSD(T) 9.9% on 18. CCSD(T)'s leaves out 2 cases with a free Cu atom or opposed spins, withheld by a rule made after this check showed that such values can be far off.", "check_of_the_search": "Of 139 random reactions that were searched again, with 2.5 times the effort and other random starts, 0 of 263 species and 2 of 32 saddles came out over 4 kJ/mol lower. The largest fall in a barrier was 41 kJ/mol (13%). The reaction enthalpies moved by a mean of 0.1 kJ/mol (0.04%). That leaves out 1 whose repeat hadn't ended.", "products_less_reactants": {"enthalpy_at_298_K_kJ_per_mol": {"ωB97M-V": 159.8, "PBE0-D3(BJ)": 184.6, "r²SCAN-D4": 190.8, "ωB97M(2)": 171.0, "CCSD(T)": 162.1}, "agreement": "The 5 values agree on its sign. They span 31 kJ/mol, or 19% of ωB97M-V's.", "its_parts_kJ_per_mol": {"ωB97M-V electronic energy": 168.4, "spin–orbit shift": -0.9, "PBE0-D3(BJ) zero-point energy": -11.0, "heating to 298 K": 3.4}, "PBE0-D3(BJ)_entropy_at_298_K_J_per_mol_K": 161, "ωB97M-V_Gibbs_energy_at_1_bar_kJ_per_mol": {"298 K": 112, "500 K": 79, "700 K": 47}, "D3(BJ)_dispersion's_part_of_PBE0's_value_kJ_per_mol": 12.0}, "the_broken_bond_in_PBE0-D3(BJ)": {"ligand": "CO", "distances_Å": {"Ru–C": 1.871}, "bond_order": 1.02, "relaxed_force_constant_N_per_m": 312, "ligand's_intrinsic_charge_e": -0.03, "ligand's_Bader_charge_e": -0.13, "electronic_energy_to_part_the_unrelaxed_fragments_kJ_per_mol": 234, "their_relaxation_afterwards_kJ_per_mol": {"the rest": -40, "the ligand": -1}}, "ceilings_on_the_rate": {"method": "A rough ceiling, as no path was searched: the equilibrium constant, times the rate at which the two products would rejoin if every collision of hard spheres 5 Å across did so, and at most kT/h. A barrier to rejoining, a change of spin or the need to line up makes the real rate lower, perhaps by powers of ten. It's the forward rate alone, in the high-pressure limit, so a small molecule at a reactor's pressure can be far slower, and a surface far faster. The rates aren't checked against measurements, and an error of 10 kJ/mol changes one 8-fold at 300 °C. The methods share their entropies, whose error can be tenfold too, and isn't in the spread.", "200 °C": {"log10_of_the_rate_per_s": {"ωB97M-V": 0.7, "PBE0-D3(BJ)": -2.1, "r²SCAN-D4": -2.8, "ωB97M(2)": -0.6, "CCSD(T)": 0.4}, "spread_across_methods_in_powers_of_ten": 3.4, "in_ωB97M-V": {"set_by": "the products' parting", "ΔH_kJ_per_mol": 159, "log10_of_the_prefactor_of_exp(−ΔH/RT)_per_s": 18.2}}, "300 °C": {"log10_of_the_rate_per_s": {"ωB97M-V": 3.7, "PBE0-D3(BJ)": 1.5, "r²SCAN-D4": 0.9, "ωB97M(2)": 2.7, "CCSD(T)": 3.5}, "spread_across_methods_in_powers_of_ten": 2.8, "in_ωB97M-V": {"set_by": "the products' parting", "ΔH_kJ_per_mol": 158, "log10_of_the_prefactor_of_exp(−ΔH/RT)_per_s": 18.1}}, "400 °C": {"log10_of_the_rate_per_s": {"ωB97M-V": 5.8, "PBE0-D3(BJ)": 3.9, "r²SCAN-D4": 3.4, "ωB97M(2)": 5.0, "CCSD(T)": 5.7}, "spread_across_methods_in_powers_of_ten": 2.4, "in_ωB97M-V": {"set_by": "the products' parting", "ΔH_kJ_per_mol": 157, "log10_of_the_prefactor_of_exp(−ΔH/RT)_per_s": 18.0}}}, "species": [{"species": "RuCpI(CO)2", "name": "dicarbonyl(cyclopentadienyl)iodoruthenium", "formula": "C7H5IO2Ru", "spin": "singlet", "spins_tried": ["singlet", "triplet", "quintet"], "starts_relaxed": {"by the learned potential": 38, "by DFT, until clearly higher": 6}, "in_PBE0-D3(BJ)": {"bonds_to_the_centre": [{"ligand": "Cp", "count": 1, "binds": "by 5 of its 5 possible donor atoms", "distances_Å": {"Ru–C": [2.211, 2.211, 2.248, 2.248, 2.261]}, "sum_of_those_bonds'_orders": 1.31, "ligand's_intrinsic_charge_e": -0.17}, {"ligand": "I", "count": 1, "distances_Å": {"Ru–I": 2.69}, "bond_order": 0.58, "relaxed_force_constant_N_per_m": 143, "ligand's_intrinsic_charge_e": -0.36}, {"ligand": "CO", "count": 2, "distances_Å": {"Ru–C": 1.871}, "bond_order": 1.02, "relaxed_force_constant_N_per_m": 312, "ligand's_intrinsic_charge_e": -0.03}], "angles_degrees": {"C–Ru–C": [90], "C–Ru–Cp": [128], "C–Ru–I": [88], "Cp–Ru–I": [121]}, "centre's_charge_e": {"intrinsic": 0.59, "Bader": 0.74}, "dipole_moment_D": 5.81, "highest_filled_level_eV": -6.22, "orbital_gap_eV": 4.38, "zero_point_energy_kJ_per_mol": 271.3, "entropy_at_298_K_J_per_mol_K": 447, "strongest_harmonic_infrared_bands_[cm⁻¹,km/mol]": [[542, 39], [577, 74], [836, 57], [2105, 812], [2148, 692]], "atoms_Å": "Ru 0.000 0.000 0.000; C -2.139 -0.411 -0.378; C -1.578 -1.517 0.310; C -1.160 -1.069 1.601; C -1.467 0.310 1.693; C -2.071 0.728 0.482; H -2.558 -0.433 -1.372; H -1.498 -2.523 -0.070; H -0.700 -1.669 2.369; H -1.224 0.951 2.525; H -2.420 1.722 0.257; I 1.726 1.650 1.238; C 0.379 0.896 -1.598; O 0.563 1.437 -2.583; C 1.429 -1.168 -0.308; O 2.268 -1.916 -0.487"}}, {"species": "RuCpI(CO)", "name": "carbonyl(cyclopentadienyl)iodoruthenium", "formula": "C6H5IORu", "spin": "singlet", "spins_tried": ["singlet", "triplet", "quintet"], "starts_relaxed": {"by the learned potential": 54, "by DFT, until clearly higher": 5}, "in_PBE0-D3(BJ)": {"bonds_to_the_centre": [{"ligand": "Cp", "count": 1, "binds": "by 5 of its 5 possible donor atoms", "distances_Å": {"Ru–C": [2.137, 2.138, 2.158, 2.212, 2.212]}, "sum_of_those_bonds'_orders": 1.88, "ligand's_intrinsic_charge_e": -0.06}, {"ligand": "I", "count": 1, "distances_Å": {"Ru–I": 2.582}, "bond_order": 0.74, "relaxed_force_constant_N_per_m": 160, "ligand's_intrinsic_charge_e": -0.37}, {"ligand": "CO", "count": 1, "distances_Å": {"Ru–C": 1.879}, "bond_order": 1.07, "relaxed_force_constant_N_per_m": 269, "ligand's_intrinsic_charge_e": -0.07}], "angles_degrees": {"C–Ru–Cp": [127], "C–Ru–I": [97], "Cp–Ru–I": [135]}, "centre's_charge_e": {"intrinsic": 0.49, "Bader": 0.64}, "dipole_moment_D": 5.1, "highest_filled_level_eV": -6.21, "orbital_gap_eV": 3.21, "zero_point_energy_kJ_per_mol": 246.9, "entropy_at_298_K_J_per_mol_K": 410, "strongest_harmonic_infrared_bands_[cm⁻¹,km/mol]": [[346, 22], [484, 24], [574, 22], [846, 27], [2095, 966]], "atoms_Å": "Ru 0.000 0.000 0.000; C 1.157 -1.847 0.378; C 1.590 -0.864 1.272; C 0.455 -0.428 2.044; C -0.662 -1.215 1.655; C -0.256 -2.043 0.574; H 1.756 -2.317 -0.387; H 2.581 -0.441 1.321; H 0.469 0.317 2.824; H -1.659 -1.148 2.063; H -0.877 -2.743 0.039; I 1.205 1.226 -1.927; C -1.657 0.872 -0.153; O -2.707 1.319 -0.133"}}, {"species": "CO", "name": "carbon monoxide", "formula": "CO", "smiles": "[C-]#[O+]", "spin": "singlet"}], "run_times": ["search over shapes, conformers and spins, with the learned potential OrbMol-v2, 3 runs (2 to 16 atoms): 11 to 91 s each on 4 vCPUs (AMD EPYC, Intel Xeon).", "PBE0-D3(BJ) relaxations and vibrations, in the DFT code, 2 runs (14 to 16 atoms): 1,039 to 1,531 s each on 8 vCPUs (AMD EPYC).", "single points in four functionals, with PBE0's charges and bond orders, in the DFT code, 2 runs (14 to 16 atoms): 352 to 875 s each on 8 vCPUs (AMD EPYC).", "PBE0-D3(BJ) relaxations and vibrations, in the DFT code (2 atoms): 6 s on 4 vCPUs (AMD EPYC).", "single points in four functionals, with PBE0's charges and bond orders, in the DFT code (2 atoms): 9 s on 4 vCPUs (AMD EPYC).", "PBE0 single points without and with spin–orbit coupling, in the DFT code, 2 runs (14 to 16 atoms): 33 to 48 s each on 8 vCPUs (AMD EPYC).", "CCSD(T) in a triple-zeta basis, and MP2 in a quadruple-zeta one, in the DFT code (16 atoms): 26 s on one H200.", "CCSD(T) in a triple-zeta basis, and MP2 in a quadruple-zeta one, in the DFT code (14 atoms): 730 s on 16 vCPUs (AMD EPYC).", "PBE0 single points without and with spin–orbit coupling, in the DFT code (2 atoms): 3 s on 4 vCPUs (AMD EPYC).", "CCSD(T) in a triple-zeta basis, and MP2 in a quadruple-zeta one, in the DFT code (2 atoms): 3 s on 4 vCPUs (AMD EPYC).", "PBE0-D3(BJ) single points of the two unrelaxed fragments, in the DFT code (14 atoms): 94 s on 8 vCPUs (AMD EPYC)."]}